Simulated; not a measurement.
{"formula": "Ta2Nb3W", "space_group": "Cmmm", "property": "optical response and colour of a metal", "method": {"name": "r²SCAN", "program": "dft", "known_error": "In our tests on 21 metals, its reflectance near 633 nm missed the measured one by 4 percentage points in the median, but by 19 to 28 in copper, TiN and AuAl₂, and in an earlier test by 38 in VN."}, "notes": ["The spectrum is that of independent particles, without local fields or spin–orbit coupling. The free electrons' damping isn't calculated, but taken as 0.1 eV. The transitions between bands are smeared by 0.1 eV, and their lifetimes, which would smooth peaks and dips, are left out.", "A reflectance is a flat surface's at normal incidence, and the colour is that of its mirror reflection in daylight. They and ε are means over polarisations. The film is free-standing and has that mean ε, and the sunlight is AM1.5G. The sphere is far smaller than the wavelength, and a value for a range is a mean over photon energy.", "The lowest plasmon is taken as the first energy at which ε₁ rises through zero with an ε₂ under 2, or under 5 if that zero is sharp. The strongest peak of energy loss can lie far higher. Over 8 eV ε₁ often grazes zero, so the plasmon can be many eV wide, and another zero could have counted. Its energy hasn't been tested against measurement."], "values": {"unscreened_plasma_energy_of_free_electrons_eV": 7.25, "least_unscreened_plasma_energy_over_polarisations_eV": 6.91, "polarisation_of_plasmon_and_onset": "along c", "lowest_plasmon_eV": 11.72, "interband_onset_eV": null, "reflectance_percent": {"450 nm": 52, "550 nm": 52, "633 nm": 52, "650 nm": 52}, "permittivity_at_633_nm": {"ε1": -0.28, "ε2": 18}, "interband_ε2": {"0.5 eV": 55, "0.75 eV": 20, "1 eV": 11, "1.25 eV": 10, "1.5 eV": 12, "2 eV": 17, "3 eV": 20, "5 eV": 23}, "plasmonic_quality_−ε1/ε2_at_633_nm": 0.02, "colour_CIELAB": {"L*": 77, "a*": 0, "b*": 0, "C*": 1}, "sunlight_absorbed_by_an_opaque_piece_percent": 33, "daylight_through_a_10_nm_film_percent": 24, "width_of_hyperbolic_range_eV": 0.0, "absorption_of_a_small_sphere_in_water_um2_per_um3": {"400 to 700 nm": 13, "700 to 1350 nm": 5.3}, "mean_interband_ε2_from_800_to_2500_nm": 17}, "structure": {"cell": {"a": 4.628, "b": 13.885, "c": 6.58}, "sites": [["Ta", "2a", 0, 0, 0], ["Ta", "2d", 0, 0, 0.5], ["Ta", "4i", 0, 0.3337, 0], ["Nb", "4l", 0, 0.5, 0.2549], ["Nb", "8n", 0, 0.169, 0.2567], ["W", "4j", 0, 0.334, 0.5]], "relaxed_in": "r²SCAN", "starting_structure": "a calculated one from the Alexandria database"}, "ground_state": {"method": "r²SCAN", "program": "dft", "energy_above_hull_meV_per_atom": 34, "magnetic_order": "none"}, "notes_on_the_results": {"notes": ["The free electrons' plasma energy is 7.25 eV (7.0 along a, 6.9 along b and 7.8 along c). The plasmon is given for light polarised along c, where the crystal conducts best. That polarisation's ε₁ first rises through zero at 1.95 eV, but with an ε₂ of 18 that is too damped to count as a plasmon. The lowest zero that is sharp, or has little loss, is the plasmon at 11.72 eV.", "Up to 8 eV, the mean ε₂ of the transitions between bands has local peaks of 20 at 2.9 eV and 23 at 5.1 eV. For light polarised along c, the ε₂ of the transitions between bands is already over 1 at 0.3 eV, the lowest energy that is looked at, so no onset is given. A clear window, in which it stays under 1 just above the plasmon, is looked for only where the plasmon lies under 5 eV.", "At 633 nm, by axis, ε is −0.61 + 17i along a, −0.36 + 18i along b and 0.12 + 18i along c.", "Between 0.5 and 5 eV, a small sphere of it in water absorbs with its most prominent peak at 4.00 eV, where its cross-section for each volume is 29 μm² per μm³ and ε is 1.1 + 13i for the polarisation that absorbs most. The sphere's plasmon needs ε₁ near −3.5 and a small ε₂.", "From 1.95 eV to 2.03 eV, ε₁ is negative for one polarisation and positive for another. But to count as hyperbolic it has to be larger in size than ε₂ in both, and no such range is 0.05 eV wide. Within that stretch it comes nearest at 1.99 eV, where ε is −0.34 + 18i along a, −0.13 + 18i along b and 0.41 + 18i along c."]}, "run_times": {"this_property": ["r²SCAN single point with independent-particle optics (12 atoms, 320 k-points, 80-point k-mesh for the optics, 207 bands, k·p interpolation between the k-points): 3.5 min on 4 vCPUs (AMD EPYC)."]}}